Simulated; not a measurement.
{"formula": "Cs2NaLi2I5", "space_group": "C2/m", "property": "refractive index and optical absorption", "method": {"name": "r²SCAN+rVV10 by independent particles, moved to HSE06's gap, without excitons, local fields, phonons or spin–orbit coupling", "program": "dft", "known_error": "In our tests on 54 crystals with direct gaps over 1.2 eV, it missed the refractive index measured below the gap by 3% on average, while Abbe numbers were about a quarter too high, and absorption near the edge was often only half the measured."}, "notes": ["If p, d or f levels of I form a band edge, spin–orbit coupling mixes them, which can shrink the spread between polarisations.", "The onsets rest on HSE06's gap, which is too narrow in such halides, and leave out excitons, which lower a real edge and so take back part of that error. In our tests on five, that gap lay from 1.5 eV under the measured edge of absorption to 0.3 above it.", "The remaining notes are on the crystal's structure and ground state.", "The gap of a halide in r²SCAN+rVV10 is typically 25 to 35% too narrow, by our tests.", "With spin–orbit coupling a gap in r²SCAN+rVV10 is usually too narrow, so it needn't be nearer the real one than the gap without."], "caution": "Some of these results are doubtful; see the notes after them.", "structure": {"cell": {"a": 16.602, "b": 4.737, "c": 11.039, "beta": 116.12}, "sites": [["Cs", "4i", 0.185, 0, 0.7231], ["Na", "2a", 0, 0, 0], ["Li", "4i", 0.4487, 0, 0.7031], ["I", "2d", 0, 0.5, 0.5], ["I", "4i", 0.1438, 0, 0.3174], ["I", "4i", 0.3929, 0, 0.0653]], "relaxed_in": "r²SCAN+rVV10", "starting_structure": "a calculated one, made by putting other elements into a structure from the Materials Project or the Crystallography Open Database and relaxing it with the learned potential PET-OMat"}, "values": {"refractive_index_at_long_wavelengths": 1.81, "electronic_permittivity": 3.28, "refractive_index_at_589_nm": 1.86, "birefringence_at_long_wavelengths": 0.007, "birefringence_at_589_nm": 0.008, "abbe_number": 27, "onset_of_direct_absorption_at_1_per_μm_eV": 5.12, "onset_above_band_gap_eV": 0.13, "onset_of_direct_absorption_at_10_per_μm_eV": 5.8, "direct_absorption_at_589_nm_per_μm": 0, "efficiency_of_an_ideal_solar_cell_0.5_μm_thick_by_direct_absorption_percent": 0.0}, "ground_state": {"method": "r²SCAN+rVV10", "program": "dft", "energy_above_hull_meV_per_atom": 0, "magnetic_order": "none"}, "notes_on_the_results": {"notes": ["Every transition is moved up by 0.40 eV, which makes the least direct gap 4.99 eV, as in HSE06. That is also its band gap.", "The transition across r²SCAN+rVV10's least direct gap, at Γ, is allowed: its Kane energy 2|p|²/m is 2.79 eV, as a mean over polarisations.", "Some polarisation reaches 1 per μm at 5.01 eV, and at 5.17 eV all of them do, a spread of 0.16 eV. The first polarisation lies at 7° from c and the last along b, 90° apart.", "Up to 12 eV, the mean ε₂, smoothed by 0.1 eV, has a peak of 6.2 at 7.2 eV.", "Spin–orbit coupling, which is left out, narrows the least direct gap by 0.31 eV, and may move the onsets by as much."]}, "run_times": {"this_property": ["HSE06 single point with band energies (10 atoms, 16 k-points, bands at 3 k-points): 12 s on 16 vCPUs (AMD EPYC).", "r²SCAN+rVV10 single point with independent-particle optics (10 atoms, 48 k-points, 12-point k-mesh for the optics, 125 bands, k·p interpolation between the k-points): 58 s on 4 vCPUs (AMD EPYC).", "r²SCAN+rVV10 single point with independent-particle optics (10 atoms, 48 k-points, 1 k-point for the optics, 35 empty bands): 33 s on 4 vCPUs (AMD EPYC).", "Together these used 9.3 vCPU-minutes."]}}